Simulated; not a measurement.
{"formula": "MnFe2O4", "space_group": "Fd-3m", "property": "relaxed structure and ground state", "method": {"name": "r²SCAN0", "program": "dft", "in_general": "The crystal is relaxed with density functional theory in a plane-wave PAW code, using r²SCAN0, a hybrid of r²SCAN with a quarter of exact exchange, with spin. DFT starts from a learned potential's guess (PET-MAD or PET-OMat) where that lies near the starting structure, and from the starting structure too where the guess goes far. A few collinear magnetic orders are tried wherever a moment survives, and the relaxation keeps the starting symmetry unless such an order lowers it. All this is at 0 K, for perfectly ordered crystals, without zero-point energy, spin–orbit coupling, a Hubbard U or long-range dispersion forces. Here r²SCAN relaxes each crystal first and searches its magnetic orders. r²SCAN0 then relaxes it again on a coarser k-mesh, and its energy is corrected to the usual mesh by the change that r²SCAN shows between the two. In HSE06, where we tested it, that leaves an error of about 2 meV per atom in an insulator, and up to 20 in a metal. Where both functionals give a crystal no moments and a gap of over 0.15 eV, and r²SCAN shows that the coarser mesh displaces its structure, that is corrected in the same way.", "caveats": ["It is calculated as a normal spinel, with all the Mn on the tetrahedral sites. Real samples are partly inverted."]}, "caution": "Some of these results are doubtful; see the notes after them.", "structure": {"origin_choice": 2, "cell": {"a": 8.482}, "sites": [["Mn", "8a", 0.125, 0.125, 0.125], ["Fe", "16d", 0.5, 0.5, 0.5], ["O", "32e", 0.2621, 0.2621, 0.2621]], "relaxed_in": "r²SCAN0", "starting_structure": "a measured one from the Crystallography Open Database", "before_relaxation": {"space_group": "Fd-3m", "origin_choice": 2, "cell": {"a": 8.498}, "sites": [["Mn", "8a", 0.125, 0.125, 0.125], ["Fe", "16d", 0.5, 0.5, 0.5], ["O", "32e", 0.2639, 0.2639, 0.2639]]}}, "values": {"volume_Å3_per_atom": 10.9, "density_g_per_cm3": 5.02, "formation_energy_eV_per_atom": -2.133, "band_gap_eV": 3.0, "least_direct_gap_eV": 3.0, "magnetic_order": "ferrimagnetic", "net_spin_moment_μB_per_formula_unit": 5.0, "largest_atomic_spin_moment_μB": 4.1}, "measured": ["The calculation began from the structure of COD 1528316 (Antic et al., The Journal of Physical Chemistry B, 2004)."], "notes_on_the_results": {"notes": ["Relaxed MnFe₂O₄: space group Fd-3m, 14 atoms in the primitive cell, 10.90 Å³ per atom, 5.02 g/cm³", "Neighbours: Mn has 4 O at 2.01 Å [MnO₄ tetrahedron]. Fe has 6 O at 2.02 Å [FeO₆ octahedron, angles 84 to 96°]. O has 1 Mn at 2.01 Å and 3 Fe at 2.02 Å. The shortest Fe–Fe distance is 3.00 Å, Mn–Fe 3.52 Å and Mn–Mn 3.67 Å.", "Formation energy: −2.133 eV per atom, from antiferromagnetic δ-Mn (space group Im-3m, not its usual form), ferromagnetic bcc Fe (space group Im-3m) and O₂ molecules.", "Magnetism: ferrimagnetic, with a net moment of 5.00 μB per formula unit (μ₀M = 0.764 T). Spins are parallel out to 3.00 Å, and opposed in all of the Fe–Mn pairs at 3.52 Å and in none of the Mn–Mn pairs at 3.67 Å. The moments within atomic spheres, whose radii are about 0.4 of each atom's shortest bond and so grow with it, are Mn −4.03, Fe 4.10, O 0.25 μB. r²SCAN searched the magnetic orders from ten collinear starts. r²SCAN0 ran two states with opposed spins, and the lowest was then relaxed in it, as were parallel spins. In r²SCAN0 it lies 128 meV per Mn or Fe atom below them. In r²SCAN itself, the best order with opposed spins lies 288 meV per Mn or Fe atom below parallel spins.", "r²SCAN had relaxed the crystal to 10.81 Å³ per atom.", "The first relaxation, in r²SCAN, ended with no gap, so r²SCAN0 was also started from the starting structure. That start ended within 4 meV per atom of the first, which is too near to rank them on these k-meshes. The first one's result is given.", "Band gap (r²SCAN0): 3.00 eV, direct, at Γ. Both edges belong to the minority spin. On this structure r²SCAN's gap is 0.19 eV, and direct."]}, "run_times": {"this_calculation": ["r²SCAN single point, 36 runs (spin-polarised): from 9 s (14 atoms, 4×4×4 k-mesh) to 50 s (14 atoms, 5×5×5 k-mesh, light settings) on 4 vCPUs, summing to 14 min.", "r²SCAN single point, 3 runs (28 atoms, 64 k-points, spin-polarised, light settings): 26 to 77 s each on 16 vCPUs, summing to 2.7 min.", "r²SCAN relaxation, 3 runs (14 atoms, spin-polarised): from 19 s (6×6×6 k-mesh, 4 steps) to 41 s (5×5×5 k-mesh, 7 steps) on 16 vCPUs (Intel Xeon), summing to 89 s.", "r²SCAN+U single point, 13 runs (spin-polarised): from 6 s (14 atoms, 4×4×4 k-mesh, light settings) to 25 s (28 atoms, 32 k-points, light settings) on 4 vCPUs, summing to 3.0 min.", "r²SCAN+U single point (28 atoms, 32 k-points, spin-polarised, light settings): 24 s on 16 vCPUs (Intel Xeon).", "r²SCAN0 single point, 11 runs (14 atoms, 4×4×4 k-mesh, spin-polarised): 41 s to 3.1 min each on 16 vCPUs, summing to 17 min.", "PBEsol+U single point, 5 runs (14 atoms, 16 k-points, spin-polarised): 3 to 5 s each on 4 vCPUs (Intel Xeon), summing to 20 s.", "r²SCAN0 relaxation, 5 runs (14 atoms, 4×4×4 k-mesh, spin-polarised): from 2.6 min to 7.0 min (both of those: 4 steps) on 16 vCPUs (Intel Xeon), summing to 20 min.", "r²SCAN single point with band energies (14 atoms, 9×9×9 k-mesh, bands at 47 k-points, spin-polarised): 16 s on 16 vCPUs (Intel Xeon).", "r²SCAN single point with band energies (14 atoms, 9×9×9 k-mesh, bands at 2 k-points, spin-polarised): 31 s on 4 vCPUs (Intel Xeon).", "Together these used 12 vCPU-hours."]}}